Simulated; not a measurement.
{"formula": "CaLa2Au8", "space_group": "C2/m", "property": "relaxed structure and formation energy", "method": {"name": "r²SCAN", "program": "dft", "known_error": "On alloys and other crystals with few anions or none in our tests, it missed measured formation enthalpies by 0.05 eV per atom and volumes by 1.5% on average. Its competing phases and elements may have used any of our builds. Put on one zero, their energies agreed within 0.13 meV per atom in nine of ten, but about one magnetic run in fifty ended in another state."}, "notes": ["A learned potential took the relaxation's first steps, and DFT finished it. No distortion of lower symmetry was looked for, except any that an order of spins or orbitals brings, so the crystal may be unstable against one.", "The values with spin–orbit coupling rest on a further run, with no atom moved. All the others leave it out.", "The hull is built from a list of measured and predicted phases of these elements, in the same method. Most of those were relaxed by a learned potential and then loosely by DFT, which in a few left the potential's cell as it was.", "In our tests the cohesive energies of 22 transition metals missed by 0.4 eV per atom on average, and a compound carries its elements' errors in proportion.", "The states at the Fermi level are averaged over about 0.1 eV.", "A label such as Au1 counts that element's sites, in the structure's order.", "The formation energy is relative to fcc Ca, double hcp La and fcc Au.", "Our list of phases has no other structure of this formula, so none was compared."], "values": {"formation_energy_eV_per_atom": -0.738, "energy_above_hull_meV_per_atom": 33, "cohesive_energy_eV_per_atom": 4.13, "band_gap_eV": 0.0, "states_at_fermi_level_per_eV_per_atom": 0.27, "unenhanced_sommerfeld_coefficient_mJ_per_K2_per_mol_of_atoms": 0.62, "density_g_per_cm3": 12.62, "volume_Å3_per_atom": 22.65, "magnetic_order": "none", "formation_energy_with_spin_orbit_eV_per_atom": -0.735, "band_gap_with_spin_orbit_eV": 0.0, "states_at_fermi_level_with_spin_orbit_per_eV_per_atom": 0.28, "dimensions_of_bonding": 3, "is_polar": false, "nearest_neighbours_Å": {"Au–Au": 2.63, "Ca–Au": 3.07, "La–Au": 3.08}, "neighbours": {"Ca": "14 Au at 3.07 to 3.67 Å", "La": "12 Au at 3.08 to 3.25 Å", "Au1": "6 Au (2 at 3.06, 2 at 3.15 and 2 at 3.26 Å), 1 Ca at 3.07 Å and 4 La (2 at 3.08 and 2 at 3.19 Å)", "Au2": "6 Au (2 at 2.63, 2 at 2.91 and 2 at 2.94 Å), 2 La at 3.14 Å and 2 Ca at 3.33 and 3.35 Å", "Au3": "7 Au at 2.77 to 3.37 Å, 3 La (1 at 3.20, 1 at 3.22 and 1 at 3.25 Å) and 2 Ca at 3.49 and 3.67 Å"}, "lowest_mixture_of_other_formulas": [{"formula": "LaAu3", "space_group": "P2_1/m", "share_of_atoms": 0.727, "formation_energy_eV_per_atom": -0.774, "structure_is_from": "our own calculations"}, {"formula": "CaAu2", "space_group": "Imma", "share_of_atoms": 0.273, "formation_energy_eV_per_atom": -0.763, "structure_is_from": "the Materials Project"}], "energy_above_that_mixture_meV_per_atom": 33}, "structure": {"cell": {"a": 7.948, "b": 15.456, "c": 5.257, "beta": 129.49}, "sites": [["Ca", "2a", 0, 0, 0], ["La", "4h", 0, 0.3156, 0.5], ["Au", "4g", 0, 0.1989, 0], ["Au", "4i", 0.4944, 0, 0.745], ["Au", "8j", 0.225, 0.1292, 0.7392]], "relaxed_in": "r²SCAN", "before_relaxation": {"source": "a calculated one from the Alexandria database", "space_group": "C2/m", "cell": {"a": 7.991, "b": 15.55, "c": 5.314, "beta": 129.7}, "sites": [["Ca", "2a", 0, 0, 0], ["La", "4h", 0, 0.3149, 0.5], ["Au", "4g", 0, 0.1994, 0], ["Au", "4i", 0.4944, 0, 0.7442], ["Au", "8j", 0.227, 0.1296, 0.742]]}}, "notes_on_the_results": {"notes": ["The relaxed crystal is itself among the listed phases, one from Alexandria.", "No lower state came from starting with parallel or opposed spins."]}, "run_times": {"relaxation_and_ground_state": ["The learned potential PET-MAD, first guess at the structure, which DFT may not use (11 atoms): 11 s on 4 vCPUs (AMD EPYC).", "r²SCAN single point, 3 runs (11 atoms): from 13 s (144 k-points, light settings) to 17 s (160 k-points, light settings) on 4 vCPUs (AMD EPYC), summing to 46 s.", "r²SCAN single point, 9 runs: from 11 s (11 atoms, 144 k-points, spin-polarised, light settings) to 24 s (22 atoms, 80 k-points, spin-polarised, light settings) on 16 vCPUs (AMD EPYC), summing to 2.6 min.", "r²SCAN relaxation, 2 runs (11 atoms, 5 steps): 16 s (147 k-points) and 29 s (336 k-points) on 16 vCPUs (AMD EPYC).", "r²SCAN single point with band energies (11 atoms, 192 k-points, bands at 272 k-points): 22 s on 16 vCPUs (AMD EPYC).", "r²SCAN single point with density of states (11 atoms, 72 k-points, 576-point k-mesh for the density of states): 16 s on 16 vCPUs (AMD EPYC).", "r²SCAN+SOC single point with density of states (11 atoms, 72 k-points, 576-point k-mesh for the density of states): 80 s on 16 vCPUs (AMD EPYC).", "Together these used 88 vCPU-minutes."]}}